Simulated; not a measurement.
{"formula": "Mg2Sc3CrS8", "space_group": "R-3m", "property": "magnetic ordering temperature, exchange couplings and magnons", "method": {"name": "r²SCAN fit to collinear orders' energies, with a classical Monte Carlo", "program": "The DFT code and UppASD 6.0.2", "known_error": "On insulators in our tests, it came within a quarter of the measured ordering temperature for 8 of 17, and was mostly too high."}, "notes": ["These values belong to the calculated collinear order, which may well not be the real one, and another order would have others.", "The couplings are from the energies of collinear orders, with the relaxed crystal held. 6 runs were made, in cells of up to 28 atoms. The k-meshes have 18 to 25 points.", "The model leaves out anisotropy, which can hold a collinear order against a small gain.", "The Curie–Weiss temperature is much rougher than an ordering temperature, and can have the wrong sign where couplings compete.", "A coupling's neighbours are the number of such pairs that an atom of its first site has, on average.", "With the same couplings, quantum spins S would have mean-field and Curie–Weiss temperatures (S + 1)/S times as large as these classical ones.", "For Cr, Mn, Fe and Ni, r²SCAN's couplings are about 1.2 to 2.2 times too strong (judging by Alaei et al., arXiv:2504.15764). Classical spins order too low, which partly hides that in the temperature.", "The remaining notes are on the crystal's structure and ground state.", "r²SCAN can choose the wrong magnetic order, or give one to a crystal that really has none."], "caution": "Some of these results are doubtful; see the notes after them.", "values": {"neel_temperature_K": null, "mean_field_temperature_K": null, "curie_weiss_temperature_K": -26, "model_keeps_the_order": false, "magnon_bandwidth_meV": null, "mean_spins_with_what_they_induce_μB": {"Cr": 3.0}, "chief_couplings": [{"pair": "Cr–Cr", "distance_Å": 7.44, "neighbours": 6, "spins": "opposed", "J_meV": -0.78}, {"pair": "Cr–Cr", "distance_Å": 7.47, "neighbours": 6, "spins": "parallel", "J_meV": -0.35}]}, "structure": {"cell": {"a": 7.471, "c": 18.196}, "sites": [["Mg", "6c", 0, 0, 0.3743], ["Sc", "9d", 0.5, 0, 0.5], ["Cr", "3a", 0, 0, 0], ["S", "6c", 0, 0, 0.242], ["S", "18h", 0.1523, 0.8477, 0.0817]], "relaxed_in": "r²SCAN", "starting_structure": "a calculated one from the Materials Project"}, "ground_state": {"method": "r²SCAN", "program": "dft", "energy_above_hull_meV_per_atom": 21, "magnetic_order": "antiferromagnetic"}, "notes_on_the_results": {"notes": ["They are fitted to E = −Σ J e·e over pairs of unit vectors, so a positive J favours parallel spins. There are 2 couplings, out to 7.5 Å, which take in those of longer bonds. The fit misses the energies by 0.02 meV per spin, where those energies span 4.7 meV per spin.", "All of one atom's couplings add up to: Cr +2.57 meV. In such a sum each counts as positive where it favours this order. In the model, parallel spins lie 4.7 meV per spin above this order, with the structure held.", "Cooled in UppASD, the model ends in a spiral or canted state, 0.10 meV per spin below this order. That gain is 7.5% of the cooled state's energy. In that state the Cr–Cr pairs at 7.44 Å that are opposed in this order have a mean cosine of −0.74, and the Cr–Cr pairs at 7.47 Å that are parallel in this order have a mean cosine of +0.33.", "In a classical Monte Carlo (UppASD) the cooled state orders at 3.9 K, against 11 K in mean field. Since that state isn't the collinear order that was calculated, neither of its temperatures is given as a value. In one direction the order has next to no stiffness, so the Monte Carlo's figure depends much on the shape of the sample that was simulated, and isn't given as a value.", "The remaining notes are on the crystal's structure and ground state.", "Without a U, the gap in r²SCAN of a compound with moments on an open d shell can be several times too narrow."]}, "run_times": {"this_property": ["r²SCAN single point, 2 runs (28 atoms, 25 k-points, spin-polarised): 18 to 22 s each on 4 vCPUs (AMD EPYC).", "r²SCAN single point, 4 runs (28 atoms, 18 k-points, spin-polarised): 9 to 14 s each on 16 vCPUs (AMD EPYC), summing to 45 s.", "UppASD, classical Heisenberg Monte Carlo temperature scan with the model's ground state (2 spins and 12 couplings per cell, supercells of some thousands of spins): 42 s on 16 vCPUs (AMD EPYC).", "Together these used 26 vCPU-minutes."]}}